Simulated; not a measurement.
{"formula": "MgSn2", "space_group": "Fddd", "property": "electric field gradients and quadrupole couplings", "method": {"name": "r²SCAN", "program": "dft", "known_error": "In our tests on 74 crystals, 83 quadrupole couplings of various elements lay typically 10% from the measured ones, and within 25% four times in five, though small ones can be far off."}, "notes": ["The gradients are for atoms at rest. Vzz is the tensor's principal value of largest size. A coupling is the size of eQVzz/h, for the isotope's tabulated quadrupole moment Q (Stone, IAEA, INDC(NDS)-0833, 2021).", "Spin–orbit coupling is left out, which can move the gradients at and beside Sn. In our tests it moved some heavy elements' by next to nothing, and Bi's in Bi₂Se₃ by over half.", "The remaining notes are on the crystal's structure and ground state.", "r²SCAN puts grey tin, the reference for Sn, about 0.1 eV per atom too far below white tin, the metal (against the real difference in Mehl et al., arXiv:2010.07168). So a metal's formation energy can be about 0.1 eV too high for each Sn atom, as our fit to measured intermetallics also finds, with a wide scatter. That changes its energy above the hull only where elemental Sn is a competing phase."], "caution": "Some of these results are doubtful; see the notes after them.", "structure": {"origin_choice": 2, "cell": {"a": 5.943, "b": 9.425, "c": 10.643}, "sites": [["Mg", "8a", 0.125, 0.125, 0.125], ["Sn", "16f", 0.125, 0.4563, 0.125]], "relaxed_in": "r²SCAN", "starting_structure": "a calculated one from the Alexandria database"}, "values": {"sites": {"Mg": {"Vzz_1e21_V_per_m2": 0.3, "asymmetry": 0.82, "Vzz_axis": "along a", "isotope": "25Mg", "quadrupole_coupling_size_MHz": 1.44, "highest_NQR_line_MHz": 0.391}, "Sn": {"Vzz_1e21_V_per_m2": 5.96, "asymmetry": 0.5}}}, "ground_state": {"method": "r²SCAN", "program": "dft", "energy_above_hull_meV_per_atom": 169, "magnetic_order": "none"}, "notes_on_the_results": {"notes": ["At Sn, a coarser mesh of k-points may change the gradient by up to a quarter, or by 0.04 × 10²¹ V/m² where it is small.", "Where the asymmetry is near 1, Vzz's sign and axis say little.", "The remaining notes are on the crystal's structure and ground state.", "Another structure of this formula, one from the Materials Project in space group Cmmm, lies 39 meV per atom below the crystal."]}, "run_times": {"this_property": ["r²SCAN single point with electric field gradients, 2 runs (6 atoms): 5 s (1,296 k-points) and 16 s (2,880 k-points) on 16 vCPUs."]}}